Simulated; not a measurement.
{"formula": "Ba12InSi5", "space_group": "Immm", "property": "Bader charges", "method": {"name": "r²SCAN, with Bader's analysis of the density", "program": "our DFT code", "known_error": "In our tests on over 100 crystals, our DFT code's and VASP's mean charges of an element differed by 0.01 e in the median, and by about 0.3 e at most, in perchlorates, where our DFT code's match a calculation with all the electrons."}, "notes": ["Sites are numbered by element in the order of the structure's list, and are given only where an element's atoms differ by 0.05 e or more.", "A Bader charge is not an oxidation state: in a salt it's usually smaller, and in an alloy it also counts how the atoms share the space.", "Our own script averages the atoms' charges, and gives any maximum of the density on a bond between two like atoms of a non-metal or metalloid to those atoms.", "Electrons between the atoms, as in an electride, count as an atom's unless the density has a maximum there."], "caution": "The crystal's structure or ground state is in some doubt; see the notes after the results.", "values": {"mean_charges_e": {"Ba": 0.97, "In": -2.08, "Si": -1.73}, "charges_of_unlike_sites_e": {"Ba1": 0.9, "Ba2": 0.97, "Ba3": 1.03, "Si1": -2.2, "Si2": -1.59, "Si3": -1.64}, "mean_basin_volumes_Å3": {"Ba": 36.6, "In": 73.1, "Si": 42.9}, "electrons_outside_the_atoms_per_formula_unit": 0.88}, "structure": {"cell": {"a": 10.976, "b": 11.533, "c": 11.803}, "sites": [["Ba", "8l", 0, 0.2008, 0.2825], ["Ba", "8m", 0.3022, 0, 0.1756], ["Ba", "8n", 0.2161, 0.3232, 0], ["In", "2a", 0, 0, 0], ["Si", "2c", 0.5, 0.5, 0], ["Si", "4h", 0, 0.3896, 0.5], ["Si", "4j", 0.5, 0, 0.3959]], "relaxed_in": "r²SCAN", "starting_structure": "a calculated one from the Alexandria database"}, "ground_state": {"method": "r²SCAN", "program": "our DFT code", "energy_above_hull_meV_per_atom": 60, "magnetic_order": "ferromagnetic", "kind_of_order_is_decided_in_this_method": false}, "notes_on_the_results": {"notes": ["The density has maxima away from the nuclei, whose 0.88 electrons per formula unit belong to no atom.", "The basins leave out 3% of the cell, where the density is under 0.001 electrons per bohr³ or belongs to no atom.", "The remaining notes are on the crystal's structure and ground state.", "DFT often gives a metal weak moments that the real one lacks, so this one's may not be real.", "A distortion to a lower symmetry shifts atoms by up to 0.01 Å, which is averaged out in the structure that is given."]}, "run_times": {"this_property": ["Our DFT code, r²SCAN single point with Bader charges (36 atoms, 60 k-points, spin-polarised): 5.0 min on 16 vCPUs (AMD EPYC)."]}}